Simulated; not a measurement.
{"formula": "ScHfAg2Sn2", "space_group": "P3m1", "property": "plasma frequency and Fermi velocity", "method": {"name": "r²SCAN", "program": "The DFT code and BoltzTraP2 26.3.1", "known_error": "In our tests on 28 metals, its plasma frequencies missed the measured ones by 13% in the median and were mostly too high, most of all in the magnets Fe and FeSn, at 1.7 and 2.6 times the measured."}, "notes": ["BoltzTraP2 interpolated the bands from 550 irreducible k-points. The sums over the Fermi surface are at 300 K, without spin–orbit coupling. The plasma frequency is Drude's, unscreened. All electrons are taken to have one mean free path λ, which isn't calculated. Correlations that make electrons heavier are left out."], "values": {"plasma_frequency_eV": 2.91, "rms_fermi_velocity_1e5_m_per_s": 4.2, "resistivity_times_mean_free_path_1e-16_ohm_m2": 25.1, "lowest_plasma_frequency_eV": 2.77, "highest_plasma_frequency_eV": 3.16, "resistivity_times_mean_free_path_along_best_axis_1e-16_ohm_m2": 22.2, "resistivity_times_mean_free_path_along_worst_axis_1e-16_ohm_m2": 26.9}, "structure": {"cell": {"a": 4.643, "c": 6.712}, "sites": [["Sc", "1a", 0, 0, 0], ["Hf", "1a", 0, 0, 0.4994], ["Ag", "1b", "1/3", "2/3", 0.1915], ["Ag", "1c", "2/3", "1/3", 0.6844], ["Sn", "1b", "1/3", "2/3", 0.7643], ["Sn", "1c", "2/3", "1/3", 0.2641]], "relaxed_in": "r²SCAN", "starting_structure": "a calculated one from the Open Quantum Materials Database"}, "ground_state": {"method": "r²SCAN", "program": "dft", "energy_above_hull_meV_per_atom": 78, "magnetic_order": "none"}, "notes_on_the_results": {"notes": ["The plasma frequency is 2.77 eV in the ab plane and 3.16 along c, with a root mean square of 2.91. On their own k-mesh, these sums have 0.38 states per eV and atom at the Fermi level.", "The resistivity times λ is 26.9 × 10⁻¹⁶ Ω m² in the ab plane and 22.2 along c, with a harmonic mean of 25.1."]}, "run_times": {"this_property": ["r²SCAN single point with band energies, 2 runs (6 atoms, 450 k-points): 20 s (bands at 80 k-points) and 30 s (bands at 198 k-points) on 4 vCPUs (AMD EPYC).", "r²SCAN single point with band energies, 3 runs (6 atoms, 450 k-points): from 14 s (bands at 320 k-points) to 22 s (bands at 550 k-points) on 16 vCPUs (AMD EPYC), summing to 52 s.", "BoltzTraP2, band interpolation and Boltzmann transport, 3 runs (6 atoms, 5 bands): from 4 s (80 irreducible k-points) to 4 s (550 irreducible k-points) on 4 vCPUs (AMD EPYC), summing to 12 s.", "Together these used 18 vCPU-minutes."]}}